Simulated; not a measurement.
{"formula": "MgCd2O3", "space_group": "Cmc2_1", "property": "relaxed structure and formation energy", "method": {"name": "r²SCAN", "program": "dft", "known_error": "On oxides and halides in our tests, it missed measured formation enthalpies by 0.07 eV per atom and volumes by 1% on average. Its competing phases and elements may have used one too. Put on one zero, their energies agreed within 0.13 meV per atom in nine of ten, but about one magnetic run in fifty ended in another state."}, "notes": ["A learned potential took the relaxation's first steps, and DFT finished it. No distortion of lower symmetry was looked for, except any that an order of spins or orbitals brings, so the crystal may be unstable against one.", "The hull is built from a list of measured and predicted phases of these elements, in the same method. Most of those were relaxed by a learned potential and then loosely by DFT, which in a few left the potential's cell as it was.", "A label such as O1 counts that element's sites, in the structure's order.", "The formation energy is relative to hcp Mg, hcp Cd and O₂ molecules.", "Our list of phases has no other structure of this formula, so none was compared.", "The gap of an oxide of Zn, Cd, In or tetravalent Sn in r²SCAN is often half the real one."], "structure": {"cell": {"a": 10.557, "b": 6.084, "c": 5.445}, "sites": [["Mg", "4a", 0, 0.1609, 0], ["Cd", "8b", 0.1628, 0.3277, 0.4904], ["O", "4a", 0, 0.1365, 0.3602], ["O", "8b", 0.1534, 0.3209, 0.9004]], "relaxed_in": "r²SCAN", "before_relaxation": {"source": "a calculated one from the Alexandria database", "space_group": "Cmc2_1", "cell": {"a": 10.666, "b": 6.149, "c": 5.58}, "sites": [["Mg", "4a", 0, 0.1609, 0], ["Cd", "8b", 0.1627, 0.3274, 0.4918], ["O", "4a", 0, 0.1357, 0.3564], ["O", "8b", 0.1531, 0.3208, 0.8966]]}}, "values": {"formation_energy_eV_per_atom": -1.743, "energy_above_hull_meV_per_atom": 85, "cohesive_energy_eV_per_atom": 3.81, "band_gap_eV": 1.3, "gap_is_direct": true, "least_direct_gap_eV": 1.3, "density_g_per_cm3": 5.64, "volume_Å3_per_atom": 14.57, "magnetic_order": "none", "dimensions_of_bonding": 3, "is_polar": true, "nearest_neighbours_Å": {"Mg–O": 1.96, "Cd–O": 2.19}, "neighbours": {"Mg": "4 O (1 at 1.96 and 3 at 1.97 Å) [MgO₄ tetrahedron]", "Cd": "4 O (1 at 2.19, 2 at 2.20 and 1 at 2.24 Å) [CdO₄ tetrahedron, angles 104 to 114°]", "O1": "2 Mg at 1.96 and 1.97 Å (117° apart) and 2 Cd at 2.19 Å", "O2": "1 Mg at 1.97 Å and 3 Cd (2 at 2.20 and 1 at 2.24 Å)"}, "shortest_distances_of_other_pairs_Å": {"Mg–Cd": 3.33, "Mg–Mg": 3.35, "Cd–Cd": 3.42}, "lowest_mixture_of_other_formulas": [{"formula": "CdO", "space_group": "Fm-3m", "share_of_atoms": 0.667, "formation_energy_eV_per_atom": -1.257, "structure_is_from": "the Materials Project"}, {"formula": "MgO", "space_group": "Fm-3m", "share_of_atoms": 0.333, "formation_energy_eV_per_atom": -2.973, "structure_is_from": "the Materials Project"}], "energy_above_that_mixture_meV_per_atom": 85}, "notes_on_the_results": {"notes": ["Through its 4 O, Mg shares corners with 2 Mg (Mg–O–Mg 117°) and 10 Cd. Through its 4 O, Cd shares corners with 5 Mg and 7 Cd (Cd–O–Cd 101 to 108°).", "The relaxed crystal is itself among the listed phases, one from Alexandria.", "No moments survive from a start with parallel spins.", "The band gap is direct, at Γ."]}, "run_times": {"relaxation_and_ground_state": ["The learned potential PET-MAD, first guess at the structure, which DFT may not use (12 atoms): 11 s on 4 vCPUs (AMD EPYC).", "r²SCAN single point, 2 runs (12 atoms): 16 s (75 k-points, spin-polarised) and 16 s (216 k-points) on 4 vCPUs (Intel Xeon).", "r²SCAN relaxation (12 atoms, 75 k-points, 5 steps): 7 s on 4 vCPUs (AMD EPYC 9R45).", "r²SCAN single point with band energies, 2 runs (12 atoms, 72 k-points): 8 s (bands at 4 k-points) and 22 s (bands at 76 k-points) on 4 vCPUs.", "Together these used 5.3 vCPU-minutes."]}}